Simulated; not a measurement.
{"formula": "Y2Pd9Ag", "space_group": "P4/mmm", "property": "Bader charges", "method": {"name": "r²SCAN, with Bader's analysis of the density", "program": "our DFT code", "known_error": "In our tests on over 100 crystals, our DFT code's and VASP's mean charges of an element differed by 0.01 e in the median, and by about 0.3 e at most, in perchlorates, where our DFT code's match a calculation with all the electrons."}, "notes": ["Sites are numbered by element in the order of the structure's list, and are given only where an element's atoms differ by 0.05 e or more.", "A Bader charge is not an oxidation state: in a salt it's usually smaller, and in an alloy it also counts how the atoms share the space.", "Our own script averages the atoms' charges, and gives any maximum of the density on a bond between two like atoms of a non-metal or metalloid to those atoms.", "Electrons between the atoms, as in an electride, count as an atom's unless the density has a maximum there."], "values": {"mean_charges_e": {"Y": 1.74, "Pd": -0.4, "Ag": 0.16}, "charges_of_unlike_sites_e": {"Pd1": -0.1, "Pd2": -0.54, "Pd3": -0.55, "Pd4": -0.34}, "mean_basin_volumes_Å3": {"Y": 13.0, "Pd": 17.6, "Ag": 15.4}}, "structure": {"cell": {"a": 4.059, "c": 12.118}, "sites": [["Y", "2g", 0, 0, 0.3281], ["Pd", "1c", 0.5, 0.5, 0], ["Pd", "2e", 0, 0.5, 0.5], ["Pd", "2h", 0.5, 0.5, 0.331], ["Pd", "4i", 0, 0.5, 0.1604], ["Ag", "1a", 0, 0, 0]], "relaxed_in": "r²SCAN", "starting_structure": "a calculated one from the Alexandria database"}, "ground_state": {"method": "r²SCAN", "program": "our DFT code", "energy_above_hull_meV_per_atom": 20, "magnetic_order": "none"}, "run_times": {"this_property": ["Our DFT code, r²SCAN single point with Bader charges (12 atoms, 432 k-points): 19 s on 4 vCPUs (AMD EPYC)."]}}